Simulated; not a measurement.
{"formula": "YRh6Zn5", "space_group": "Immm", "property": "electric field gradients and quadrupole couplings", "method": {"name": "r²SCAN", "program": "dft", "known_error": "In our tests on 74 crystals, 83 quadrupole couplings of various elements lay typically 10% from the measured ones, and within 25% four times in five, though small ones can be far off."}, "notes": ["The gradients are for atoms at rest. Vzz is the tensor's principal value of largest size. A coupling is the size of eQVzz/h, for the isotope's tabulated quadrupole moment Q (Stone, IAEA, INDC(NDS)-0833, 2021). A site's number counts its element's sites in the structure's order."], "caution": "Some of these results are doubtful; see the notes after them.", "structure": {"cell": {"a": 4.318, "b": 6.164, "c": 12.899}, "sites": [["Y", "2a", 0, 0, 0], ["Rh", "4h", 0, 0.2256, 0.5], ["Rh", "8l", 0, 0.2634, 0.1733], ["Zn", "2d", 0.5, 0, 0.5], ["Zn", "4i", 0, 0, 0.3291], ["Zn", "4j", 0.5, 0, 0.1618]], "relaxed_in": "r²SCAN", "starting_structure": "a calculated one from the Alexandria database"}, "values": {"sites": {"Y": {"Vzz_1e21_V_per_m2": 0.72, "asymmetry": 0.23}, "Rh1": {"Vzz_1e21_V_per_m2": -2.52, "asymmetry": 0.07}, "Rh2": {"Vzz_1e21_V_per_m2": 1.84, "asymmetry": 0.28}, "Zn1": {"Vzz_1e21_V_per_m2": -0.61, "asymmetry": 0.39, "Vzz_axis": "along a", "isotope": "67Zn", "quadrupole_coupling_size_MHz": 1.79, "highest_NQR_line_MHz": 0.522}, "Zn2": {"Vzz_1e21_V_per_m2": 0.3, "asymmetry": 0.25, "Vzz_axis": "along b", "isotope": "67Zn", "quadrupole_coupling_size_MHz": 0.883, "highest_NQR_line_MHz": 0.262}, "Zn3": {"Vzz_1e21_V_per_m2": 0.64, "asymmetry": 0.87, "Vzz_axis": "along a", "isotope": "67Zn", "quadrupole_coupling_size_MHz": 1.9, "highest_NQR_line_MHz": 0.513}}}, "ground_state": {"method": "r²SCAN", "program": "dft", "energy_above_hull_meV_per_atom": 22, "magnetic_order": "none"}, "notes_on_the_results": {"notes": ["At Zn1, a coarser mesh of k-points changes the gradient by 6%.", "At Y, Rh1 and Rh2, a coarser mesh of k-points may change the gradient by up to a quarter, or by 0.04 × 10²¹ V/m² where it is small.", "Where the asymmetry is near 1, Vzz's sign and axis say little."]}, "run_times": {"this_property": ["r²SCAN single point with electric field gradients, 2 runs (12 atoms): 10 s (540 k-points) and 17 s (1,125 k-points) on 16 vCPUs (AMD EPYC)."]}}